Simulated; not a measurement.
{"formula": "Ca10O(PO4)6", "space_group": "P-6", "property": "infrared spectrum", "method": {"name": "r²SCAN, from the harmonic vibrations at Γ and the Born charges", "program": "dft", "known_error": "In our tests of r²SCAN on 200 measured infrared and Raman lines of 41 crystals, half of the frequencies were within 1.6% and nine in ten within 7%, soft ones worst, but no intensity was compared with a measurement."}, "notes": ["By symmetry, the optical modes are 24A′ + 16E″, seen in Raman spectra alone; 16A″, seen in infrared spectra alone; and 24E′, seen in both Raman and infrared spectra.", "Only a few kinds of bond are examined in naming a mode's motion, so it may also stretch others.", "An imaginary frequency means that in r²SCAN the crystal would distort along that vibration.", "The lines are at their harmonic, transverse frequencies, and a negative one is imaginary. Stability away from Γ wasn't calculated. Intensities are areas, averaged over directions and for a mole of the formula as it's written. A relative one has the largest as 100, and is null where symmetry forbids the line. Brackets give the direction of the field that is absorbed. Only the main shares of the kinetic energy are given.", "The remaining notes are on the crystal's structure and ground state.", "The gap in r²SCAN is typically 20 to 30% too narrow, by our tests."], "caution": "Some of these results are doubtful; see the notes after them.", "structure": {"cell": {"a": 9.463, "c": 6.844}, "sites": [["Ca", "2g", 0, 0, 0.2443], ["Ca", "2h", "1/3", "2/3", 0.247], ["Ca", "3j", 0.4413, 0.103, 0], ["Ca", "3k", 0.3953, 0.3407, 0.5], ["P", "3j", 0.0794, 0.7143, 0], ["P", "3k", 0.0226, 0.3029, 0.5], ["O", "1e", "2/3", "1/3", 0], ["O", "3j", 0.0099, 0.83, 0], ["O", "3j", 0.1918, 0.4595, 0], ["O", "3k", 0.0906, 0.8836, 0.5], ["O", "3k", 0.1459, 0.4875, 0.5], ["O", "6l", 0.0242, 0.6049, 0.1831], ["O", "6l", 0.3405, 0.0911, 0.3213]], "relaxed_in": "r²SCAN", "starting_structure": "a calculated one from the Materials Project"}, "values": {"infrared_active_lines": 40, "strongest_line_cm-1": null, "as_calculated_for_the_unstable_structure": {"strongest_line_cm-1": 1040, "its_intensity_km_per_mol": 5221, "total_intensity_km_per_mol": 26010, "highest_polar_longitudinal_frequency_cm-1": 1127, "lines": [{"frequency_cm-1": -61, "symmetry": "E″", "relative_intensity": null, "raman_active": true, "kinetic_energy": "O 73%, Ca 24%", "motion": "turns PO₄ groups"}, {"frequency_cm-1": -23, "symmetry": "A″ (∥ c)", "relative_intensity": 0, "raman_active": false, "kinetic_energy": "O 93%", "motion": "turns PO₄ groups"}, {"frequency_cm-1": 92, "symmetry": "E′ (⊥ c)", "relative_intensity": 5, "raman_active": true, "kinetic_energy": "Ca 50%, O 44%"}, {"frequency_cm-1": 104, "symmetry": "A″ (∥ c)", "relative_intensity": 2, "raman_active": false, "kinetic_energy": "O 84%", "motion": "turns PO₄ groups"}, {"frequency_cm-1": 109, "symmetry": "A′", "relative_intensity": null, "raman_active": true, "kinetic_energy": "O 53%, Ca 29%, P 19%", "motion": "shifts PO₄ groups"}, {"frequency_cm-1": 109, "symmetry": "E′ (⊥ c)", "relative_intensity": 3, "raman_active": true, "kinetic_energy": "O 49%, Ca 46%"}, {"frequency_cm-1": 111, "symmetry": "E″", "relative_intensity": null, "raman_active": true, "kinetic_energy": "O 52%, Ca 40%"}, {"frequency_cm-1": 128, "symmetry": "E″", "relative_intensity": null, "raman_active": true, "kinetic_energy": "Ca 50%, O 36%"}, {"frequency_cm-1": 134, "symmetry": "E′ (⊥ c)", "relative_intensity": 0, "raman_active": true, "kinetic_energy": "Ca 43%, O 38%, P 19%"}, {"frequency_cm-1": 142, "symmetry": "A′", "relative_intensity": null, "raman_active": true, "kinetic_energy": "Ca 60%, O 27%"}, {"frequency_cm-1": 144, "symmetry": "E″", "relative_intensity": null, "raman_active": true, "kinetic_energy": "Ca 49%, O 32%, P 19%"}, {"frequency_cm-1": 150, "symmetry": "A″ (∥ c)", "relative_intensity": 0, "raman_active": false, "kinetic_energy": "O 64%, Ca 32%"}, {"frequency_cm-1": 157, "symmetry": "A′", "relative_intensity": null, "raman_active": true, "kinetic_energy": "O 69%, P 27%", "motion": "shifts PO₄ groups"}, {"frequency_cm-1": 164, "symmetry": "E′ (⊥ c)", "relative_intensity": 3, "raman_active": true, "kinetic_energy": "O 45%, Ca 40%"}, {"frequency_cm-1": 166, "symmetry": "A″ (∥ c)", "relative_intensity": 0, "raman_active": false, "kinetic_energy": "Ca 49%, O 46%"}, {"frequency_cm-1": 175, "symmetry": "E′ (⊥ c)", "relative_intensity": 23, "raman_active": true, "kinetic_energy": "Ca 47%, O 42%"}, {"frequency_cm-1": 178, "symmetry": "A′", "relative_intensity": null, "raman_active": true, "kinetic_energy": "Ca 54%, O 44%"}, {"frequency_cm-1": 182, "symmetry": "E″", "relative_intensity": null, "raman_active": true, "kinetic_energy": "Ca 57%, O 41%"}, {"frequency_cm-1": 188, "symmetry": "A″ (∥ c)", "relative_intensity": 1, "raman_active": false, "kinetic_energy": "Ca 70%, O 30%"}, {"frequency_cm-1": 193, "symmetry": "A′", "relative_intensity": null, "raman_active": true, "kinetic_energy": "Ca 80%, O 16%"}, {"frequency_cm-1": 203, "symmetry": "E′ (⊥ c)", "relative_intensity": 13, "raman_active": true, "kinetic_energy": "O 49%, Ca 41%"}, {"frequency_cm-1": 204, "symmetry": "E″", "relative_intensity": null, "raman_active": true, "kinetic_energy": "O 53%, Ca 45%"}, {"frequency_cm-1": 209, "symmetry": "A′", "relative_intensity": null, "raman_active": true, "kinetic_energy": "O 59%, Ca 27%"}, {"frequency_cm-1": 220, "symmetry": "E′ (⊥ c)", "relative_intensity": 20, "raman_active": true, "kinetic_energy": "Ca 51%, O 43%"}, {"frequency_cm-1": 222, "symmetry": "A′", "relative_intensity": null, "raman_active": true, "kinetic_energy": "O 71%, Ca 22%"}, {"frequency_cm-1": 223, "symmetry": "E″", "relative_intensity": null, "raman_active": true, "kinetic_energy": "O 71%, Ca 22%"}, {"frequency_cm-1": 227, "symmetry": "A″ (∥ c)", "relative_intensity": 0, "raman_active": false, "kinetic_energy": "O 57%, P 24%, Ca 19%"}, {"frequency_cm-1": 231, "symmetry": "A′", "relative_intensity": null, "raman_active": true, "kinetic_energy": "O 57%, P 24%, Ca 19%", "motion": "shifts PO₄ groups"}, {"frequency_cm-1": 238, "symmetry": "E″", "relative_intensity": null, "raman_active": true, "kinetic_energy": "O 61%, Ca 34%"}, {"frequency_cm-1": 241, "symmetry": "E′ (⊥ c)", "relative_intensity": 9, "raman_active": true, "kinetic_energy": "Ca 56%, O 35%"}, {"frequency_cm-1": 243, "symmetry": "E′ (⊥ c)", "relative_intensity": 2, "raman_active": true, "kinetic_energy": "Ca 52%, O 37%"}, {"frequency_cm-1": 253, "symmetry": "A″ (∥ c)", "relative_intensity": 13, "raman_active": false, "kinetic_energy": "O 55%, Ca 40%"}, {"frequency_cm-1": 264, "symmetry": "A′", "relative_intensity": null, "raman_active": true, "kinetic_energy": "O 57%, Ca 23%, P 21%", "motion": "shifts PO₄ groups"}, {"frequency_cm-1": 271, "symmetry": "E′ (⊥ c)", "relative_intensity": 4, "raman_active": true, "kinetic_energy": "Ca 69%, O 24%"}, {"frequency_cm-1": 274, "symmetry": "E″", "relative_intensity": null, "raman_active": true, "kinetic_energy": "O 60%, Ca 36%"}, {"frequency_cm-1": 274, "symmetry": "A″ (∥ c)", "relative_intensity": 22, "raman_active": false, "kinetic_energy": "O 49%, Ca 42%"}, {"frequency_cm-1": 279, "symmetry": "A″ (∥ c)", "relative_intensity": 2, "raman_active": false, "kinetic_energy": "O 62%, Ca 36%"}, {"frequency_cm-1": 287, "symmetry": "E′ (⊥ c)", "relative_intensity": 11, "raman_active": true, "kinetic_energy": "O 50%, Ca 41%"}, {"frequency_cm-1": 298, "symmetry": "A′", "relative_intensity": null, "raman_active": true, "kinetic_energy": "Ca 82%, O 16%"}, {"frequency_cm-1": 306, "symmetry": "A′", "relative_intensity": null, "raman_active": true, "kinetic_energy": "Ca 93%"}, {"frequency_cm-1": 309, "symmetry": "A″ (∥ c)", "relative_intensity": 7, "raman_active": false, "kinetic_energy": "O 53%, Ca 44%"}, {"frequency_cm-1": 310, "symmetry": "E″", "relative_intensity": null, "raman_active": true, "kinetic_energy": "O 58%, Ca 37%"}, {"frequency_cm-1": 327, "symmetry": "A′", "relative_intensity": null, "raman_active": true, "kinetic_energy": "Ca 93%"}, {"frequency_cm-1": 411, "symmetry": "A″ (∥ c)", "relative_intensity": 0, "raman_active": false, "kinetic_energy": "O 98%", "motion": "bends PO₄ groups"}, {"frequency_cm-1": 412, "symmetry": "E″", "relative_intensity": null, "raman_active": true, "kinetic_energy": "O 99%", "motion": "bends PO₄ groups"}, {"frequency_cm-1": 431, "symmetry": "E′ (⊥ c)", "relative_intensity": 2, "raman_active": true, "kinetic_energy": "O 98%", "motion": "bends PO₄ groups"}, {"frequency_cm-1": 435, "symmetry": "E″", "relative_intensity": null, "raman_active": true, "kinetic_energy": "O 98%", "motion": "bends PO₄ groups"}, {"frequency_cm-1": 444, "symmetry": "A′", "relative_intensity": null, "raman_active": true, "kinetic_energy": "O 96%", "motion": "bends PO₄ groups"}, {"frequency_cm-1": 464, "symmetry": "E′ (⊥ c)", "relative_intensity": 5, "raman_active": true, "kinetic_energy": "O 96%", "motion": "bends PO₄ groups"}, {"frequency_cm-1": 470, "symmetry": "A″ (∥ c)", "relative_intensity": 1, "raman_active": false, "kinetic_energy": "O 99%", "motion": "bends PO₄ groups"}, {"frequency_cm-1": 482, "symmetry": "A′", "relative_intensity": null, "raman_active": true, "kinetic_energy": "O 97%", "motion": "bends PO₄ groups"}, {"frequency_cm-1": 486, "symmetry": "E′ (⊥ c)", "relative_intensity": 24, "raman_active": true, "kinetic_energy": "O 83%"}, {"frequency_cm-1": 550, "symmetry": "A″ (∥ c)", "relative_intensity": 19, "raman_active": false, "kinetic_energy": "O 74%, P 26%", "motion": "bends PO₄ groups"}, {"frequency_cm-1": 551, "symmetry": "E″", "relative_intensity": null, "raman_active": true, "kinetic_energy": "O 75%, P 23%", "motion": "bends PO₄ groups"}, {"frequency_cm-1": 564, "symmetry": "E′ (⊥ c)", "relative_intensity": 3, "raman_active": true, "kinetic_energy": "O 72%, P 27%", "motion": "bends PO₄ groups"}, {"frequency_cm-1": 567, "symmetry": "A′", "relative_intensity": null, "raman_active": true, "kinetic_energy": "O 71%, P 26%", "motion": "bends PO₄ groups"}, {"frequency_cm-1": 569, "symmetry": "E′ (⊥ c)", "relative_intensity": 0, "raman_active": true, "kinetic_energy": "O 73%, P 24%", "motion": "bends PO₄ groups"}, {"frequency_cm-1": 576, "symmetry": "A′", "relative_intensity": null, "raman_active": true, "kinetic_energy": "O 74%, P 22%", "motion": "bends PO₄ groups"}, {"frequency_cm-1": 582, "symmetry": "E″", "relative_intensity": null, "raman_active": true, "kinetic_energy": "O 76%, P 22%", "motion": "bends PO₄ groups"}, {"frequency_cm-1": 595, "symmetry": "E′ (⊥ c)", "relative_intensity": 21, "raman_active": true, "kinetic_energy": "O 76%, P 23%", "motion": "bends PO₄ groups"}, {"frequency_cm-1": 597, "symmetry": "A″ (∥ c)", "relative_intensity": 0, "raman_active": false, "kinetic_energy": "O 81%, P 17%", "motion": "bends PO₄ groups"}, {"frequency_cm-1": 603, "symmetry": "A′", "relative_intensity": null, "raman_active": true, "kinetic_energy": "O 75%, P 24%", "motion": "bends PO₄ groups"}, {"frequency_cm-1": 608, "symmetry": "A′", "relative_intensity": null, "raman_active": true, "kinetic_energy": "O 79%, P 19%", "motion": "bends PO₄ groups"}, {"frequency_cm-1": 614, "symmetry": "E′ (⊥ c)", "relative_intensity": 0, "raman_active": true, "kinetic_energy": "O 78%, P 20%", "motion": "bends PO₄ groups"}, {"frequency_cm-1": 943, "symmetry": "A′", "relative_intensity": null, "raman_active": true, "kinetic_energy": "O 96%", "motion": "stretches P–O symmetrically"}, {"frequency_cm-1": 947, "symmetry": "E′ (⊥ c)", "relative_intensity": 4, "raman_active": true, "kinetic_energy": "O 97%", "motion": "stretches P–O symmetrically"}, {"frequency_cm-1": 966, "symmetry": "A′", "relative_intensity": null, "raman_active": true, "kinetic_energy": "O 99%", "motion": "stretches P–O symmetrically"}, {"frequency_cm-1": 966, "symmetry": "E′ (⊥ c)", "relative_intensity": 0, "raman_active": true, "kinetic_energy": "O 99%", "motion": "stretches P–O symmetrically"}, {"frequency_cm-1": 1002, "symmetry": "E′ (⊥ c)", "relative_intensity": 52, "raman_active": true, "kinetic_energy": "O 58%, P 42%", "motion": "stretches P–O antisymmetrically"}, {"frequency_cm-1": 1026, "symmetry": "A″ (∥ c)", "relative_intensity": 95, "raman_active": false, "kinetic_energy": "O 59%, P 41%", "motion": "stretches P–O antisymmetrically"}, {"frequency_cm-1": 1028, "symmetry": "A′", "relative_intensity": null, "raman_active": true, "kinetic_energy": "O 60%, P 40%", "motion": "stretches P–O antisymmetrically"}, {"frequency_cm-1": 1036, "symmetry": "E″", "relative_intensity": null, "raman_active": true, "kinetic_energy": "O 57%, P 42%", "motion": "stretches P–O antisymmetrically"}, {"frequency_cm-1": 1040, "symmetry": "E′ (⊥ c)", "relative_intensity": 100, "raman_active": true, "kinetic_energy": "O 58%, P 41%", "motion": "stretches P–O antisymmetrically"}, {"frequency_cm-1": 1043, "symmetry": "A′", "relative_intensity": null, "raman_active": true, "kinetic_energy": "O 59%, P 41%", "motion": "stretches P–O antisymmetrically"}, {"frequency_cm-1": 1049, "symmetry": "E″", "relative_intensity": null, "raman_active": true, "kinetic_energy": "O 58%, P 42%", "motion": "stretches P–O antisymmetrically"}, {"frequency_cm-1": 1060, "symmetry": "E′ (⊥ c)", "relative_intensity": 13, "raman_active": true, "kinetic_energy": "O 57%, P 43%", "motion": "stretches P–O antisymmetrically"}, {"frequency_cm-1": 1066, "symmetry": "A″ (∥ c)", "relative_intensity": 0, "raman_active": false, "kinetic_energy": "O 57%, P 43%", "motion": "stretches P–O antisymmetrically"}, {"frequency_cm-1": 1082, "symmetry": "A′", "relative_intensity": null, "raman_active": true, "kinetic_energy": "O 58%, P 42%", "motion": "stretches P–O antisymmetrically"}, {"frequency_cm-1": 1085, "symmetry": "E′ (⊥ c)", "relative_intensity": 15, "raman_active": true, "kinetic_energy": "O 57%, P 43%", "motion": "stretches P–O antisymmetrically"}, {"frequency_cm-1": 1137, "symmetry": "A′", "relative_intensity": null, "raman_active": true, "kinetic_energy": "O 57%, P 43%", "motion": "stretches P–O antisymmetrically"}]}}, "ground_state": {"method": "r²SCAN", "program": "dft", "energy_above_hull_meV_per_atom": 3, "magnetic_order": "none"}, "notes_on_the_results": {"notes": ["The second strongest line, at 1026 cm⁻¹, is 95% as strong as the strongest, so a small error could make them change places. No line or strength counts as a value, since the structure is unstable.", "The Born charges, as means over directions and each element's atoms, are 2.43 for Ca, 3.30 for P and −1.76 for O. A line's dipole needn't follow from the mean Born charges, since their principal values run from −2.69 to −1.19 for O."]}, "run_times": {"this_property": ["r²SCAN DFPT Γ-point phonons, permittivity and Born charges with their ground state (41 atoms, 36 k-points, further k-points of its own for the field's response): 4.9 min on 16 vCPUs (AMD EPYC)."]}}